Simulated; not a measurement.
{"material": "amorphous Ge₁₀Se₇₆S₁₄", "family": "selector and phase-change alloys", "design": {"base": "Se", "second": "S", "second_percent": 14, "third": "Ge", "third_percent": 10, "fourth": null, "fourth_percent": 0}, "nominal_atomic_percent": {"Ge": 10.0, "S": 14.0, "Se": 76.0}, "method": "One cell of this glass, which learned potentials quenched from the melt and DFT then relaxed. One cell's values scatter about the glass's. The melts were cooled under a load, which was chosen to bring six trial glasses near their measured densities. So fast a quench leaves more disorder than a real glass has, and the composition may really crystallise or unmix. VASP then calculated the cells in r²SCAN+rVV10 at one k-point, without spin. A learned potential proposes how the ions follow a strain or a field, and directions in which it slides are pinned. That can leave one cell's modulus a fifth too high. The moduli are Voigt's averages, an upper bound. Neighbours are counted within 0.4 Å of the sum of their covalent radii but not across four-membered rings, and their means are over the atoms. The mean bond length averages each kind of bond's median. The formation energy is from the elements' crystals and molecules, with no correction. The electrons' responses are plain r²SCAN's. The spectrum is of independent electrons on a finer mesh, with the empty bands raised by HSE06's shift. Tauc's line is fitted where α is 100,000 to 400,000 per cm. The index is at 1550 nm, from that spectrum alone. The index leaves out the defects' absorption, below the Tauc gap or under 0.25 eV in r²SCAN. A nearly gapless cell's index can be a fifth from the others'.", "check_against_measurements": {"summary": "Against measurements on chalcogenide films and glasses, this method's mean error, and its root-mean-square error in a change, were: density 3% low and 4% (32 cases, and 1 with no value); Young's modulus 14% low and 20% (32 cases); index 7% high and 11% (18 cases); dielectric constant κ 4% high and 24% (8 cases, and 2 with no value); Tauc gap 22% low and 29% (27 cases). Over amorphous materials of all sorts, they were 1% high and 2% for 50 bond lengths, and 1% high and 13% for 53 coordination numbers. Between like materials the Tauc gap did no better than predicting no change. There were too few cases to judge dielectric constant κ. No formation energy or thermal conductivity was compared.", "properties": {"density": {"bar": "met", "least_change_taken_as_resolved": "10%"}, "Young's modulus": {"bar": "missed, with an error in a change of 20%, against a bar of 13% and 44% for predicting no change", "least_change_taken_as_resolved": "22%"}, "refractive index": {"bar": "missed, with an error in a change of 11%, against a bar of 3.5% and 22% for predicting no change", "least_change_taken_as_resolved": "13%"}, "mean bond length": {"bar": "missed, with an error in a change of 2.7% among films, against a bar of 2% and 22% for predicting no change", "least_change_taken_as_resolved": "4%"}, "mean coordination number": {"bar": "missed, with an error in a change of 13% (15% among films), against a bar of 10% and 69% for predicting no change", "least_change_taken_as_resolved": "17%"}}, "failed": {"Tauc gap, between like materials": "an error in a change of 29%, against a bar of 9% and 24% for predicting no change"}}, "atoms_in_the_cell": {"Ge": 10, "S": 14, "Se": 76}, "density_g_per_cm3": 3.945, "youngs_modulus_gpa": 12.725, "mean_coordination": 2.2, "mean_bond_length_angstrom": 2.331, "formation_energy_ev_per_atom": -0.002, "bulk_modulus_gpa": 10.002, "shear_modulus_gpa": 4.94, "failures": [], "structure_from_the_learned_potential": {"cubic_cell_side_angstrom": 14.447, "positions_angstrom": {"Ge": [[4.489, 12.134, 6.331], [6.898, 5.767, 14.348], [13.004, 11.362, 4.242], [5.445, 13.718, 1.249], [3.346, 5.287, 14.266], [9.024, 8.225, 13.456], [8.519, 12.419, 2.813], [7.351, 11.039, 0.011], [1.459, 7.856, 9.507], [5.304, 2.645, 0.578]], "S": [[0.93, 2.613, 11.319], [1.869, 0.331, 6.151], [1.369, 9.201, 7.676], [8.034, 9.182, 5.182], [4.204, 3.471, 13.274], [6.636, 13.591, 3.138], [6.849, 4.064, 1.323], [2.221, 5.796, 8.967], [10.101, 3.538, 3.268], [6.31, 0.81, 14.299], [6.73, 12.384, 6.288], [11.288, 10.077, 11.71], [1.658, 11.675, 0.274], [0.642, 2.691, 3.865]], "Se": [[12.307, 5.629, 7.561], [4.609, 13.959, 10.871], [0.884, 12.884, 6.172], [7.912, 5.827, 8.297], [3.728, 10.534, 4.729], [14.259, 4.148, 5.311], [6.329, 7.821, 4.763], [7.423, 10.953, 7.832], [12.846, 9.816, 2.423], [6.868, 1.286, 8.566], [12.58, 1.387, 1.753], [9.215, 2.195, 4.752], [14.416, 6.41, 0.399], [13.855, 13.315, 9.397], [4.547, 3.459, 6.659], [0.858, 2.114, 9.151], [10.112, 13.225, 1.25], [8.058, 10.203, 2.103], [13.25, 1.137, 8.772], [7.155, 9.461, 12.723], [7.623, 5.212, 12.119], [10.85, 12.308, 11.443], [12.683, 10.545, 6.479], [9.507, 6.624, 11.78], [10.855, 9.696, 13.838], [10.078, 5.493, 4.425], [13.955, 8.576, 6.619], [13.741, 7.473, 10.465], [6.015, 4.164, 4.967], [5.072, 11.634, 0.254], [4.538, 8.705, 5.992], [9.681, 8.174, 6.243], [1.442, 0.696, 12.315], [0.708, 10.872, 11.412], [2.43, 12.013, 12.704], [14.16, 3.112, 1.91], [12.338, 6.356, 13.754], [8.649, 12.958, 13.846], [3.063, 7.239, 2.646], [8.571, 7.023, 1.0], [1.398, 5.906, 5.601], [10.443, 1.362, 12.948], [1.398, 9.456, 0.24], [11.021, 8.478, 2.891], [11.634, 13.323, 4.249], [13.813, 14.179, 12.916], [2.839, 12.897, 9.54], [14.044, 9.737, 13.191], [5.751, 3.444, 8.636], [1.435, 5.875, 13.016], [1.105, 7.51, 3.888], [12.076, 3.014, 12.767], [7.847, 12.238, 9.719], [0.684, 12.295, 3.832], [3.043, 8.838, 11.006], [7.264, 1.353, 10.839], [9.665, 1.006, 10.79], [4.679, 7.057, 10.978], [11.746, 12.351, 9.283], [3.964, 11.186, 8.483], [12.09, 6.477, 3.779], [11.203, 4.469, 14.44], [3.907, 2.113, 2.454], [6.012, 12.177, 11.241], [4.107, 14.443, 5.973], [13.513, 5.327, 9.591], [6.922, 2.135, 4.196], [4.913, 7.088, 14.221], [3.251, 14.404, 1.774], [9.005, 7.915, 8.473], [2.912, 4.918, 2.126], [10.986, 3.721, 7.701], [9.56, 12.448, 4.946], [4.352, 6.413, 8.74], [9.385, 4.301, 9.301], [13.833, 14.076, 0.821]]}}, "structure_relaxed_by_dft": {"cubic_cell_side_angstrom": 14.456, "positions_angstrom": {"Ge": [[4.508, 12.257, 6.516], [6.885, 5.697, 14.341], [13.099, 11.357, 4.225], [5.539, 13.641, 1.164], [3.333, 5.287, 14.348], [9.106, 8.058, 13.368], [8.604, 12.38, 2.773], [7.48, 10.949, 14.413], [1.361, 7.794, 9.568], [5.291, 2.594, 0.569]], "S": [[0.976, 2.732, 11.506], [1.851, 0.333, 6.338], [1.282, 9.179, 7.758], [7.998, 9.335, 5.257], [4.211, 3.496, 13.284], [6.719, 13.567, 3.071], [6.835, 4.017, 1.345], [2.08, 5.712, 9.035], [10.031, 3.673, 3.184], [6.362, 0.79, 14.259], [6.749, 12.51, 6.339], [11.379, 9.992, 11.629], [1.789, 11.549, 0.289], [0.701, 2.671, 4.052]], "Se": [[12.105, 5.848, 7.633], [4.742, 14.102, 11.363], [0.845, 12.914, 6.25], [7.539, 5.97, 8.09], [3.644, 10.589, 5.036], [14.201, 4.135, 5.401], [6.29, 7.992, 4.842], [7.472, 11.168, 7.943], [13.036, 9.782, 2.429], [6.454, 1.025, 8.516], [12.715, 1.403, 1.75], [9.237, 2.27, 4.658], [14.248, 6.311, 0.421], [13.992, 13.501, 9.55], [4.417, 3.527, 6.474], [0.98, 2.228, 9.351], [10.215, 13.147, 1.208], [8.159, 10.136, 2.063], [13.362, 1.301, 8.899], [7.307, 9.392, 12.632], [7.52, 5.073, 12.106], [11.08, 12.275, 11.614], [12.664, 10.581, 6.45], [9.449, 6.404, 11.704], [11.1, 9.345, 13.707], [9.88, 5.647, 4.308], [13.905, 8.584, 6.636], [13.689, 7.38, 10.614], [6.084, 4.21, 4.987], [5.199, 11.537, 0.17], [4.551, 8.754, 6.226], [9.598, 8.299, 6.38], [1.535, 0.842, 12.521], [0.805, 10.975, 11.407], [2.495, 12.113, 12.762], [14.357, 3.05, 2.021], [12.194, 6.042, 13.749], [8.666, 12.949, 13.865], [3.139, 7.109, 2.86], [8.604, 6.932, 0.937], [1.266, 5.92, 5.739], [10.627, 1.016, 12.126], [1.703, 9.334, 0.046], [11.101, 8.562, 2.829], [11.676, 13.279, 4.132], [13.958, 14.144, 13.016], [3.01, 13.442, 9.71], [14.298, 9.633, 13.084], [5.354, 3.203, 8.587], [1.44, 6.085, 13.145], [1.088, 7.427, 3.915], [12.079, 2.783, 12.492], [7.894, 12.598, 9.73], [0.737, 12.406, 3.869], [3.075, 8.81, 10.902], [7.3, 1.457, 10.634], [9.646, 1.503, 10.05], [4.586, 6.94, 10.998], [11.919, 12.458, 9.438], [3.824, 11.535, 8.714], [11.985, 6.598, 3.987], [11.17, 4.036, 14.304], [3.892, 1.98, 2.412], [6.148, 12.279, 11.32], [4.051, 0.037, 5.889], [13.401, 5.311, 9.564], [6.93, 2.153, 4.167], [4.927, 7.064, 14.314], [3.32, 14.267, 1.672], [8.707, 7.958, 8.512], [2.913, 4.84, 2.194], [10.711, 4.005, 7.479], [9.611, 12.463, 4.923], [4.242, 6.211, 8.79], [8.943, 4.289, 8.994], [13.926, 14.02, 0.887]]}}, "run_times": ["melt and quench on a learned NEP in LAMMPS, and an anneal on PET-MAD-S 1.6, 6 runs (100 atoms): 617 to 1,180 s each on 4 vCPUs (AMD EPYC, Intel Xeon).", "r²SCAN+rVV10 relaxation in VASP, 6 runs (100 atoms): 396 to 1,865 s each on 16 vCPUs (AMD EPYC, Intel Xeon).", "r²SCAN response to a field in VASP, 4 runs (100 atoms): 1,162 to 2,817 s each on 16 vCPUs (AMD EPYC, Intel Xeon).", "r²SCAN+rVV10 force constants in VASP, 4 runs (100 atoms): 576 to 736 s each on 16 vCPUs (AMD EPYC, Intel Xeon).", "r²SCAN+rVV10 elastic constants in VASP, 6 runs (100 atoms): 891 to 1,588 s each on 16 vCPUs (AMD EPYC, Intel Xeon).", "HSE06 levels in VASP, 4 runs (100 atoms): 181 to 231 s each on 16 vCPUs (AMD EPYC, Intel Xeon).", "r²SCAN optical spectrum in VASP, 4 runs (100 atoms): 479 to 1,037 s each on 16 vCPUs (AMD EPYC, Intel Xeon)."]}